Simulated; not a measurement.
{"formula": "Cs2As3", "space_group": "Fmmm", "property": "spin–orbit splittings at the band edges", "method": {"name": "r²SCAN with spin–orbit coupling", "program": "dft", "known_error": "In our tests on 11 semiconductors with no atom heavier than tellurium, r²SCAN's split-off energies were typically 5% under the measured ones (in Carrier and Wei, arXiv:cond-mat/0403409), while its gaps are usually too narrow, and its spin splittings have had only one test against measurement (Sakano et al., arXiv:1205.3005)."}, "notes": ["The bands, and so the gap, were made self-consistent with spin–orbit coupling, with no atom moved.", "The crystal has an inversion, which with time reversal keeps every level twofold, so no band's spins are split.", "Coordinates of k are in the reciprocal axes of the conventional cell."], "caution": "The crystal's structure or ground state is in some doubt; see the notes after the results.", "values": {"r²SCAN_gap_without_the_coupling_eV": 0.7, "r²SCAN_gap_with_the_coupling_eV": 0.7, "valence_top_at": "zone-boundary point k = (0, 1, 0)", "conduction_bottom_at": "near k = (0.11, 1, 0)", "valence_spin_splitting_meV": 0, "valence_spin_splitting_coefficient_α_eV_Å": 0, "conduction_spin_splitting_meV": 0, "conduction_spin_splitting_coefficient_α_eV_Å": 0}, "structure": {"cell": {"a": 9.569, "b": 10.469, "c": 15.51}, "sites": [["Cs", "8f", 0.25, 0.25, 0.25], ["Cs", "8h", 0, 0.2275, 0], ["As", "8i", 0, 0, 0.3455], ["As", "16n", 0.2149, 0, 0.4233]], "relaxed_in": "r²SCAN+rVV10", "starting_structure": "a calculated one from the Materials Project"}, "ground_state": {"method": "r²SCAN+rVV10", "program": "dft", "energy_above_hull_meV_per_atom": 0, "magnetic_order": "none"}, "notes_on_the_results": {"notes": ["Without the coupling, neither edge is a threefold level that lies clear of the other bands, so no split-off energy is given.", "The remaining notes are on the crystal's structure and ground state.", "At its size, the gap in r²SCAN+rVV10 is typically 20 to 40% too narrow, by our tests, and can be under half the real one."]}, "run_times": {"this_property": ["r²SCAN single point, 2 runs (10 atoms): 9 s (32 k-points) and 16 s (96 k-points) on 4 vCPUs (AMD EPYC).", "r²SCAN single point with band energies (10 atoms, 75 k-points, bands at 62 k-points): 10 s on 16 vCPUs (AMD EPYC).", "r²SCAN single point with band energies, 2 runs (10 atoms, 75 k-points): 12 s (bands at 10 k-points) and 13 s (bands at 5 k-points) on 4 vCPUs (AMD EPYC).", "r²SCAN+SOC single point with band energies (10 atoms, 45 k-points, with a search for the band edges over many further k-points): 24 s on 16 vCPUs (AMD EPYC).", "Together these used 12 vCPU-minutes."]}}